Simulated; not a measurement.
{"formula": "SiO2", "space_group": "P4_2/mnm", "property": "band gap under pressure", "method": {"name": "r²SCAN, from cells of slightly less and more volume with the shape and atoms relaxed, at 0 K", "program": "dft", "known_error": "In our tests of r²SCAN on nine mostly stiff crystals without moments, the gap's dE/d ln V was on average 1.0 eV from the measured one and its dE/dP 7 meV per GPa, though a soft crystal's error per GPa can be many times that."}, "notes": ["The remaining notes are on the crystal's structure and ground state.", "The measured crystal that matches it was made under high pressure, and may be only metastable at normal pressure.", "A real form can lie above another if it is made at high pressure or temperature. DFT can also misrank two forms, as r²SCAN puts rutile above anatase, and hcp Co above bcc.", "The gap in r²SCAN is typically 20 to 30% too narrow, by our tests."], "caution": "The crystal's structure or ground state is in some doubt; see the notes after the results.", "values": {"gap_slope_with_pressure_meV_per_GPa": 52.5, "gap_slope_with_log_volume_eV": -15.9, "least_direct_gap_slope_with_log_volume_eV": -15.9, "hydrostatic_bulk_modulus_GPa": 303}, "measured": ["The measured bulk modulus is 308 GPa, at room temperature, by Brillouin light scattering (quoted by Zhang et al., Physical Review Letters, 2021).", "Crystals usually soften as they warm, so a modulus that is measured at room temperature tends to lie below the true one at 0 K.", "Measured: bulk modulus 305 GPa (stishovite).", "Measured: bulk modulus 306 GPa (stishovite, isothermal).", "Measured: bulk modulus 316 GPa (stishovite (rutile structure), 298 K, adiabatic)."], "structure": {"cell": {"a": 4.185, "c": 2.669}, "sites": [["Si", "2a", 0, 0, 0], ["O", "4f", 0.3061, 0.3061, 0]], "relaxed_in": "r²SCAN", "starting_structure": "a measured one from the Crystallography Open Database"}, "ground_state": {"method": "r²SCAN", "program": "dft", "energy_above_hull_meV_per_atom": 143, "band_gap_eV": 6.51, "magnetic_order": "none"}, "notes_on_the_results": {"notes": ["With 2% less and more volume (steps of 0.02 in ln V), and the shape and atoms relaxed, the pressure changes by +6.40 and −5.72 GPa, which is a bulk modulus of 303 GPa. Each 1% of volume changes a by 0.41% and c by 0.18%.", "The r²SCAN gap changes by +325 meV when squeezed and by −312 meV when stretched, so dE/d ln V is −15.91 eV and dE/dP is 52.5 meV per GPa.", "The gap stays direct, so the least direct gap has nearly the same slope.", "The remaining notes are on the crystal's structure and ground state.", "The crystal lies 143 meV per atom above another structure of this formula, a measured one (COD 9005017) in space group P3_221."]}, "run_times": {"this_property": ["r²SCAN relaxation in a fixed cell, 5 runs (6 atoms, 784 k-points): from 6 s (1 step) to 9 s (3 steps) on 4 vCPUs (Intel Xeon), summing to 35 s.", "r²SCAN single point with band energies, 3 runs (6 atoms, 180 k-points): from 3 s (bands at 54 k-points) to 3 s (bands at 66 k-points) on 4 vCPUs (Intel Xeon), summing to 9 s.", "Together these used 2.9 vCPU-minutes."]}}